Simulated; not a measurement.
{"formula": "PbSF", "space_group": "Cmce", "property": "orbital make-up of the electronic states", "method": {"name": "r²SCAN+rVV10, with Löwdin's projections of the states", "program": "our DFT code", "known_error": "In our tests on 61 crystals, our DFT code and VASP agreed within 0.05 eV on a centre and 1 point on a share nine times in ten, but another choice of orbitals often changes a share by 10 to 60% of itself, and typically moves a centre by 0.1 eV, or by 0.3 for an early metal's d and 0.7 for a metal's p."}, "notes": ["Our DFT code projects the states on free atoms' orbitals, made orthogonal by Löwdin's method, and our own script averages over energy, so counts and shares are approximate.", "A shell's centre is the mean energy of the middle 80% of its filled states, over all its element's atoms, and its marks are the means around their 10% and 90% points. Its count includes its share of the bonds, so a formally empty shell has one too.", "What a shell has below the lowest energy that is counted, as in the 2s bands of N, O and F, is left out, so its count can be short.", "Energies are from the valence-band top, and states are counted down to −12 eV, or −17 for Pb 6s. A shell may have gaps between its marks, so its centre is a mean and needn't be a level. Weight in a distant band can pull a mark far out, and the centre too.", "The shares of the highest filled and the lowest empty state are means over any states that are degenerate with them. Those within 0.3 eV can differ, since a flatter band nearby can outweigh that state.", "The rest of the states lies in shells that aren't named, such as most elements' outer s, or in no orbital, as between the atoms.", "These states are calculated without spin–orbit coupling, which would split Pb 6p.", "The remaining notes are on the crystal's structure and ground state.", "Without spin–orbit coupling, the gap in r²SCAN+rVV10 of a compound of Pb, Bi or Po can be far wider than the real one, as it is in PbTe and Bi₂Te₃.", "With spin–orbit coupling a gap in r²SCAN+rVV10 is usually too narrow, so it needn't be nearer the real one than the gap without."], "structure": {"cell": {"a": 13.258, "b": 6.067, "c": 6.041}, "sites": [["Pb", "8d", 0.1446, 0, 0], ["S", "8f", 0, 0.1213, 0.3782], ["F", "8e", 0.25, 0.2593, 0.25]], "relaxed_in": "r²SCAN+rVV10", "starting_structure": "a calculated one from the Alexandria database"}, "values": {"filled_shells": {"Pb 6s": {"electrons_per_atom": 1.9, "centre_eV": -7.37, "lower_mark_eV": -9.3, "upper_mark_eV": -2.5}, "Pb 6p": {"electrons_per_atom": 1.0, "centre_eV": -4.68, "lower_mark_eV": -8.3, "upper_mark_eV": -1.3}, "S 3p": {"electrons_per_atom": 4.3, "centre_eV": -3.39, "lower_mark_eV": -6.7, "upper_mark_eV": -1.0}, "F 2p": {"electrons_per_atom": 5.6, "centre_eV": -5.33, "lower_mark_eV": -7.0, "upper_mark_eV": -4.0}}, "shares_within_0.3_eV_of_the_valence_band_top_percent": {"S 3p": 96, "Pb 6p": 2, "the rest": 2}, "shares_within_0.3_eV_of_the_conduction_band_bottom_percent": {"Pb 6p": 50, "S 3p": 25, "F 2p": 3, "Pb 6s": 1, "the rest": 22}, "shares_of_the_highest_filled_state_percent": {"S 3p": 99, "the rest": 1}, "shares_of_the_lowest_empty_state_percent": {"Pb 6p": 56, "S 3p": 19, "F 2p": 2, "the rest": 23}}, "ground_state": {"method": "r²SCAN+rVV10", "program": "our DFT code", "energy_above_hull_meV_per_atom": 38, "magnetic_order": "none"}, "repeats": [{"of": "the analysis of the shells", "report": ["Our own script projected VASP's r²SCAN+rVV10 states of our DFT code's structure on free atoms' orbitals, made orthogonal by Löwdin's method, so counts and shares are approximate.", "Filled states per atom, of the shells that this analysis covers, with their centre, and in brackets their mean energies around the 10% and the 90% mark: Pb 6s, 1.9 electrons at −7.37 eV (−9.28 to −2.55); Pb 6p, 1.0 electrons at −4.67 eV (−8.32 to −1.33); S 3p, 4.3 electrons at −3.39 eV (−6.76 to −1.02); F 2p, 5.6 electrons at −5.32 eV (−7.03 to −4.02).", "Energies are from the valence-band top, and states are counted down to −12 eV, or −17 for Pb 6s. A shell may have gaps between its marks, and a little weight in a distant band can pull either one far out."]}, {"of": "the analysis of the band edges", "report": ["Our own script projected VASP's r²SCAN+rVV10 states of our DFT code's structure on free atoms' orbitals, made orthogonal by Löwdin's method, so counts and shares are approximate.", "States within 0.3 eV of the valence-band top: 96% S 3p and 2% Pb 6p. The highest filled state itself is 99% S 3p.", "States within 0.3 eV of the conduction-band bottom: 51% Pb 6p, 24% S 3p, 3% F 2p, 1% Pb 6s and 21% in other orbitals. The lowest empty state itself is 56% Pb 6p, 19% S 3p, 2% F 2p and 23% in other orbitals.", "The analysis covers only Pb 6s, Pb 6p, S 3p and F 2p, so any other shell counts among the other orbitals, however large its part."]}], "run_times": {"this_property": ["Our DFT code, r²SCAN+rVV10 single point with density of states (12 atoms, 100 k-points, 900-point k-mesh for the density of states): 41 s on 16 vCPUs (Intel Xeon)."]}}